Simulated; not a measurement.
{"formula": "Ag2Se2O7", "space_group": "P2_1/c", "property": "relaxed structure and formation energy", "method": {"name": "r²SCAN", "program": "dft", "known_error": "On oxides and halides in our tests, it missed measured formation enthalpies by 0.07 eV per atom and volumes by 1% on average. Its competing phases and elements may have used any of our builds. Put on one zero, their energies agreed within 0.13 meV per atom in nine of ten, but about one magnetic run in fifty ended in another state."}, "notes": ["The hull is built from a list of measured and predicted phases of these elements, in the same method. Most of those were relaxed by a learned potential and then loosely by DFT, which in a few left the potential's cell as it was.", "In our tests the cohesive energies of 22 transition metals missed by 0.4 eV per atom on average, and a compound carries its elements' errors in proportion.", "A label such as O1 counts that element's sites, in the structure's order.", "The formation energy is relative to fcc Ag, trigonal Se and O₂ molecules.", "r²SCAN puts Cu's and Ag's filled d levels too high, so such a compound's gap is typically 0.8 to 1.5 eV too narrow, and can close."], "structure": {"cell": {"a": 4.989, "b": 11.479, "c": 5.821, "beta": 95.05}, "sites": [["Ag", "4e", 0.4029, 0.1489, 0.6126], ["Se", "4e", 0.1289, 0.6151, 0.3384], ["O", "2a", 0, 0, 0], ["O", "4e", 0.1354, 0.1902, 0.2546], ["O", "4e", 0.2762, 0.5491, 0.1354], ["O", "4e", 0.3373, 0.6837, 0.5229]], "relaxed_in": "r²SCAN", "before_relaxation": {"source": "a calculated one from the Alexandria database", "space_group": "P2_1/c", "cell": {"a": 5.062, "b": 11.582, "c": 6.045, "beta": 96.26}, "sites": [["Ag", "4e", 0.4026, 0.1515, 0.6004], ["Se", "4e", 0.1388, 0.6131, 0.3415], ["O", "2a", 0, 0, 0], ["O", "4e", 0.12, 0.1931, 0.2577], ["O", "4e", 0.284, 0.5449, 0.1443], ["O", "4e", 0.355, 0.6819, 0.5236]]}}, "values": {"formation_energy_eV_per_atom": -0.481, "energy_above_hull_meV_per_atom": 57, "cohesive_energy_eV_per_atom": 3.27, "band_gap_eV": 0.74, "gap_is_direct": false, "least_direct_gap_eV": 0.99, "density_g_per_cm3": 4.86, "volume_Å3_per_atom": 15.09, "magnetic_order": "none", "dimensions_of_bonding": 3, "is_polar": false, "nearest_neighbours_Å": {"Se–O": 1.63, "Ag–O": 2.37}, "neighbours": {"Ag": "6 O at 2.37 to 2.52 Å", "Se": "4 O (3 at 1.63 and 1 at 1.77 Å) [SeO₄ tetrahedron, angles 104 to 114°]", "O1": "2 Se at 1.77 Å (180° apart)", "O2": "1 Se at 1.63 Å and 2 Ag at 2.42 and 2.46 Å", "O3": "1 Se at 1.63 Å and 2 Ag at 2.37 and 2.52 Å", "O4": "1 Se at 1.63 Å and 2 Ag at 2.42 and 2.48 Å"}, "shortest_distances_of_other_pairs_Å": {"Ag–Ag": 3.72}, "lowest_mixture_of_other_formulas": [{"formula": "Ag2SeO4", "space_group": "Fddd", "share_of_atoms": 0.636, "formation_energy_eV_per_atom": -0.54, "structure_is_from": "the Materials Project"}, {"formula": "SeO2", "space_group": "P4_2/mbc", "share_of_atoms": 0.273, "formation_energy_eV_per_atom": -0.705, "structure_is_from": "the Materials Project"}, {"formula": "O2", "space_group": "C2/m", "share_of_atoms": 0.091, "formation_energy_eV_per_atom": -0.028, "structure_is_from": "the Materials Project"}], "energy_above_that_mixture_meV_per_atom": 57}, "notes_on_the_results": {"notes": ["DFT reaches this structure both by itself and after a learned potential has taken the relaxation's first steps. No distortion of lower symmetry was looked for, except any that an order of spins or orbitals brings, so the crystal may be unstable against one.", "Through its 6 O, Ag shares edges with 3 Ag, and corners with 6 Se. Through its 4 O, Se shares corners with 6 Ag and 1 Se (Se–O–Se 180°).", "Another structure of this formula, one built by analogy with a form of Ag₂S₂O₇, in space group P-1, lies 37 meV per atom below the crystal. That structure has a formation energy of −0.518 eV per atom and 14.3 Å³ per atom, and is listed with 22 atoms in its primitive cell. On its own mesh of k-points, that structure's gap is 1.3 eV in r²SCAN.", "No lower state came from starting with parallel or opposed spins.", "The band gap is indirect, from the zone-boundary point k = (0.5, 0, 0) to Γ. The least direct gap lies at Γ. Here k is in the reciprocal axes of the conventional cell."]}, "run_times": {"relaxation_and_ground_state": ["The learned potential PET-MAD, first guess at the structure, which DFT may not use (22 atoms): 14 s on 4 vCPUs (AMD EPYC).", "r²SCAN single point, 3 runs (22 atoms): from 24 s (40 k-points, light settings) to 39 s (32 k-points, spin-polarised) on 4 vCPUs (Intel Xeon), summing to 91 s.", "r²SCAN single point, 4 runs (22 atoms): from 8 s to 16 s (both of those: 128 k-points) on 16 vCPUs, summing to 45 s.", "r²SCAN relaxation, 2 runs (22 atoms): 8 s (24 k-points, 6 steps) and 70 s (60 k-points, 9 steps) on 16 vCPUs (Intel Xeon).", "r²SCAN single point with band energies, 2 runs (22 atoms, 80 k-points): 10 s (bands at 20 k-points) and 15 s (bands at 148 k-points) on 16 vCPUs (AMD EPYC).", "Together these used 46 vCPU-minutes."]}}